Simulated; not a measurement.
{"formula": "CaYCuTeSe2", "space_group": "Cmcm", "property": "electric field gradients and quadrupole couplings", "method": {"name": "r²SCAN+rVV10", "program": "dft", "known_error": "In our tests on 74 crystals, 83 quadrupole couplings of various elements lay typically 10% from the measured ones, and within 25% four times in five, though small ones can be far off."}, "notes": ["The gradients are for atoms at rest. Vzz is the tensor's principal value of largest size. A coupling is the size of eQVzz/h, for the isotope's tabulated quadrupole moment Q (Stone, IAEA, INDC(NDS)-0833, 2021).", "Spin–orbit coupling is left out, which can move the gradients at and beside Te. In our tests it moved some heavy elements' by next to nothing, and Bi's in Bi₂Se₃ by over half.", "The remaining notes are on the crystal's structure and ground state.", "r²SCAN+rVV10 puts Cu's and Ag's filled d levels too high, so such a compound's gap is typically 0.6 to 1.1 eV too narrow, and can close."], "values": {"sites": {"Ca": {"Vzz_1e21_V_per_m2": -1.51, "asymmetry": 0.06, "isotope": "43Ca", "quadrupole_coupling_size_MHz": 1.49, "highest_NQR_line_MHz": 0.32}, "Y": {"Vzz_1e21_V_per_m2": 2.4, "asymmetry": 0.28}, "Cu": {"Vzz_1e21_V_per_m2": 1.8, "asymmetry": 0.27, "Vzz_axis": "along a", "isotope": "63Cu", "quadrupole_coupling_size_MHz": 9.56, "highest_NQR_line_MHz": 4.83}, "Te": {"Vzz_1e21_V_per_m2": -9.75, "asymmetry": 0.51}, "Se": {"Vzz_1e21_V_per_m2": 8.69, "asymmetry": 0.24}}}, "structure": {"cell": {"a": 4.034, "b": 13.549, "c": 11.07}, "sites": [["Ca", "4c", 0, 0.2187, 0.25], ["Y", "4a", 0, 0, 0], ["Cu", "4c", 0, 0.5242, 0.25], ["Te", "4c", 0, 0.9013, 0.25], ["Se", "8f", 0, 0.3648, 0.5766]], "relaxed_in": "r²SCAN+rVV10", "starting_structure": "a calculated one from the Open Quantum Materials Database"}, "ground_state": {"method": "r²SCAN+rVV10", "program": "dft", "energy_above_hull_meV_per_atom": 41, "magnetic_order": "none"}, "notes_on_the_results": {"notes": ["By Löwdin's projections, Cu's d orbitals hold 9.80 electrons, and dxy + dx²−y² − (dxz + dyz)/2 − dz² is −0.01, with z along the axis of Vzz. These counts move charge from anions to cations, so they compare only between sites with like neighbours, and to about 0.03 electron. A positive imbalance makes Vzz more positive, but uneven p orbitals, which aren't counted, often outweigh it."]}, "run_times": {"this_property": ["r²SCAN+rVV10 single point with electric field gradients (12 atoms, 144 k-points): 36 s on 4 vCPUs (AMD EPYC).", "r²SCAN+rVV10 single point (12 atoms, 144 k-points): 39 s on 4 vCPUs (AMD EPYC).", "Together these used 5.0 vCPU-minutes."]}}